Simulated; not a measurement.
{"formula": "CoAuTe4", "space_group": "P2/m", "property": "band gap", "method": {"name": "HSE06, without phonons or spin–orbit coupling", "program": "dft", "known_error": "In our tests HSE06 left no gap in two magnets that are measured to have one of about 1 eV or more."}, "notes": ["The calculation keeps the crystal's symmetry, so it could miss a gap that needs orbitals or charges to order, or atoms to pair."], "caution": "The crystal's structure or ground state is in some doubt; see the notes after the results.", "structure": {"cell": {"a": 5.26, "b": 3.948, "c": 7.31, "beta": 89.02}, "sites": [["Co", "1a", 0, 0, 0], ["Au", "1f", 0, 0.5, 0.5], ["Te", "2m", 0.2282, 0, 0.6883], ["Te", "2n", 0.2747, 0.5, 0.1158]], "relaxed_in": "r²SCAN+rVV10", "starting_structure": "a calculated one, made by putting other elements into a structure from the Materials Project or the Crystallography Open Database and relaxing it with the learned potential PET-OMat"}, "values": {"band_gap_eV": 0.0, "sizes_of_the_largest_moments_within_atomic_spheres_μB": {"Co": 0.8, "Te": 0.11}}, "ground_state": {"method": "r²SCAN+rVV10", "program": "dft", "energy_above_hull_meV_per_atom": 6, "band_gap_eV": 0.0, "band_gap_with_spin_orbit_eV": 0.0, "magnetic_order": "ferromagnetic"}, "notes_on_the_results": {"notes": ["Neither spin has a gap at the Fermi level in HSE06.", "The remaining notes are on the crystal's structure and ground state.", "DFT often gives a metal weak moments that the real one lacks, so this one's may not be real."]}, "run_times": {"this_property": ["HSE06 single point with band energies, 2 runs (6 atoms, 96 k-points, bands at 11 k-points, spin-polarised): 5.2 to 19 min each on 16 vCPUs (AMD EPYC).", "PBEsol+U single point, 6 runs (6 atoms, 18 k-points, spin-polarised): 8 to 11 s each on 4 vCPUs (AMD EPYC), summing to 58 s.", "PBEsol+U search for the lowest filling of the orbitals (6 atoms, 18 k-points, spin-polarised, light settings): 14 s on 4 vCPUs (AMD EPYC).", "Together these used 6.6 vCPU-hours."]}}